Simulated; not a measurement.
{"formula": "MgW4O12", "space_group": "P-42m", "property": "band gap", "method": {"name": "HSE06, without phonons or spin–orbit coupling", "program": "dft", "known_error": "In our tests HSE06 left no gap in two magnets that are measured to have one of about 1 eV or more."}, "notes": ["The calculation keeps the crystal's symmetry, so it could miss a gap that needs orbitals or charges to order, or atoms to pair.", "Spin–orbit coupling, which is left out, can open a gap in a partly filled 4d or 5d shell.", "An atomic sphere holds only a third to three quarters of a 4d or 5d ion's spin.", "The remaining notes are on the crystal's structure and ground state.", "r²SCAN+U can choose the wrong magnetic order, or give one to a crystal that really has none."], "caution": "Some of these results are doubtful; see the notes after them.", "values": {"band_gap_eV": 0.0, "sizes_of_the_largest_moments_within_atomic_spheres_μB": {"W": 0.13}}, "structure": {"cell": {"a": 5.284, "c": 7.645}, "sites": [["Mg", "1a", 0, 0, 0], ["W", "4m", 0, 0.5, 0.2533], ["O", "2e", 0.5, 0, 0], ["O", "2f", 0.5, 0, 0.5], ["O", "4n", 0.1837, 0.1837, 0.2289], ["O", "4n", 0.3026, 0.3026, 0.7479]], "relaxed_in": "r²SCAN+U (U = 3 eV on W)", "starting_structure": "a calculated one from the Materials Project"}, "ground_state": {"method": "r²SCAN+U", "program": "dft", "energy_above_hull_meV_per_atom": 113, "band_gap_eV": 0.0, "band_gap_with_spin_orbit_eV": 0.0, "magnetic_order": "antiferromagnetic"}, "notes_on_the_results": {"notes": ["HSE06's run for the gap ends with other moments than the ground state's: the net moment per formula unit goes from 0.00 to 1.11 μB.", "The remaining notes are on the crystal's structure and ground state.", "The crystal's relaxation began in space group P-4 with 17 atoms in the primitive cell, and ended within 0.03 Å of the higher symmetry of space group P-42m.", "Another structure of this formula, one from the Materials Project in space group Pm, lies 34 meV per atom below the crystal.", "The ground state's Fermi level lies about 1.2 eV above a gap of about 1.3 eV, with 4 electrons between them for every 34 atoms.", "The crystal comes out as a metal with its U, which suits insulators: a U favours moments, and an order of charges or orbitals that would open a gap can be missed."]}, "run_times": {"this_property": ["HSE06 single point with band energies (34 atoms, 36 k-points, bands at 6 k-points, spin-polarised): 11 min on 32 vCPUs (AMD EPYC).", "PBEsol+U single point (34 atoms, 9 k-points, spin-polarised): 26 s on 4 vCPUs (AMD EPYC).", "HSE06 single point (34 atoms, 36 k-points, spin-polarised): 7.3 min on 16 vCPUs (AMD EPYC).", "Together these used 7.6 vCPU-hours."]}}